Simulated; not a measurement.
{"formula": "NbP", "space_group": "I4_1md", "property": "dilute substitutional solute", "of": {"solute": "Sn"}, "method": {"name": "r²SCAN supercell, relaxed in a fixed cell and corrected for its strain", "program": "dft", "known_error": "In pure non-magnetic metals, plain r²SCAN missed 22 measured heats of solution by 0.13 eV on average and up to 0.5, 32 changes of volume by 0.6 Å³ and up to 3.8, with transition metals' the worst, and 18 bindings with a vacancy by 0.07 eV and up to 0.2, and all three heats at saturation were 0.3 to 0.7 eV too high; no compound was checked."}, "notes": ["One atom of Sn took the place of one of P or Nb in a supercell of 48 atoms that repeats every 9.4 Å, and the atoms were relaxed in the fixed cell. Each of two unlike sites was calculated.", "No site between the atoms was calculated. Each relaxation kept its starting symmetry, so a lower form with less would have been missed. Zero-point motion and the entropy of vibrations are left out."], "caution": "Some of these results are doubtful; see the notes after them.", "values": {"replaces": "P", "heat_of_solution_from_its_element_eV": 2.01, "chemical_potential_of_the_replaced_atom_for_that_heat_from_its_element_eV": -1.6, "heat_of_solution_at_saturation_eV": 2.01, "change_of_volume_Å3_per_solute_atom": 10.6}, "structure": {"cell": {"a": 3.34, "c": 11.449}, "sites": [["Nb", "4a", 0, 0, 0], ["P", "4a", 0, 0, 0.4171]], "relaxed_in": "r²SCAN", "starting_structure": "a calculated one from the Materials Project"}, "ground_state": {"method": "r²SCAN", "program": "dft", "energy_above_hull_meV_per_atom": 0, "magnetic_order": "none"}, "notes_on_the_results": {"notes": ["Its heat of solution on P is 2.01 eV, counted from grey Sn (space group Fd-3m). That is for the growth of the host that favours the solute most, with a chemical potential, counted from the element at 0 K, of −1.60 eV for P, in equilibrium with solid Nb₅P₃ from the Materials Project. It would be 2.57 eV on Nb, in the growth that favours each. None of the compounds of Sn that were calculated would form first in that growth, so the heat at saturation is the same. The higher that is, the less dissolves. r²SCAN puts grey tin about 0.1 eV too low beside the metal, which raises a heat that is counted from it.", "Relaxing moves the nearest atoms: 6 Nb by 0.13 Å outwards on average. By the cell's stress and the host's bulk modulus, each atom of Sn would swell the crystal by 10.6 Å³, or 67% of a mean atom's volume. For the fixed cell's strain, 0.06 eV has been taken off its energy there. For so large a misfit, larger cells changed the heats by up to 0.2 eV in our tests. No moment was put on the solute.", "Only the neutral solute was calculated. The host's bands only touch or overlap slightly, so the real crystal may have a gap, and a charged solute may then cost less.", "The remaining notes are on the crystal's structure and ground state.", "The ground state's bands, in r²SCAN, touch or overlap only slightly, and that functional can close a real gap."]}, "run_times": {"this_property": ["Choice of a supercell: 3 s on 16 vCPUs (AMD EPYC).", "r²SCAN single point, 7 runs: from 11 s (4 atoms, 2,304 k-points) to 2.2 min (48 atoms, 192 k-points) on 16 vCPUs, summing to 6.4 min.", "r²SCAN relaxation in a fixed cell, 4 runs (48 atoms, 3×3×3 k-mesh): from 29 s (4 steps) to 37 s (5 steps) on 16 vCPUs, summing to 2.2 min.", "Together these used 2.3 vCPU-hours.", "Its runs, timed or not, include those on the perfect crystal, but not any shared ones behind its elements' energies and its competing phases."]}}